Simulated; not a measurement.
{"material": "amorphous SiO₂/largely crystalline HfO₂ with an oxide layer of 50% Gd and 50% Ta", "family": "dipole layers between amorphous silica and largely crystalline hafnia", "design": {"dopant": "Gd", "codopant": "Ta", "share": 50}, "added_cations_1e14_per_cm2": {"Gd": 3.63, "Ta": 3.63}, "method": "Learned potentials made this structure. NEP89 quenched the two films, and PET-MAD relaxed them, and then, with every mass set to 25 u, melted the middle of the stack at 5000 K, held it at 3200 K for 4.5 ps, cooled it to 1400 K in 9 ps and then to 100 K, and relaxed it. r²SCAN in VASP at 420 eV (PAW, Γ point, dipole correction) then relaxed it for up to 12 steps, towards 0.12 eV/Å. Atoms tagged 0 stayed where the potentials put them, and those tagged 2 moved as one body. A threshold shift is the vacuum step of a blank, which is the same stack with a layer of HfO₂, less this stack's. The learned potential is poor for open 4f shells, so it melted Y in place of Gd, and only the DFT relaxation tells the two apart. There Gd is trivalent, with its 4f electrons held in the core, so their levels are left out of the gap. Our DFT code has no PAW file of Eu, Gd or Yb with 4f in the core, so VASP calculated these cells. The undoped ones are our DFT code's.", "check_against_measurements": "This method missed its check: for six elements, differences between mean shifts were 0.32 V off, where 0.25 was allowed and predicting no change gives 0.44. That supports a large change's direction, and not its size. The other quantities are unchecked. Measured with Gd alone, in other stacks: about −0.35 V from a cap of unknown dose, though +0.11 V without the gate's silicon overlayer (Caraveo-Frescas et al., Applied Physics Letters, 2012).", "limits": "There is no silicon channel, gate metal or fixed charge, and the layer was put at the interface by hand. The potentials have no explicit long-range electrostatics. PET-MAD's energies favour large dipoles more than r²SCAN's do, so it probably exaggerates differences between layers. The slab's free faces can set its gap. The melt's height is fixed by an assumed volume for each oxide, which the added thickness mostly repeats.", "note": "This is one small glass. Its step scatters from glass to glass by 0.6 to 1.2 V, depending on the layer, so only the mean of many is a prediction. A state's shares are of its weight inside VASP's PAW spheres, and another division would give other shares.", "zero_of_the_shifts": "The blank only adds HfO₂ to HfO₂, which should shift nothing, yet its vacuum step lies 0.26 ± 0.05 V from that of the stack with no layer, for an unknown cause. So the zero of these shifts is unsure by about that much, and those from the blank were mostly more negative than the measured ones. This layer's mean shift is negative from the blank and positive from the stack with no layer, so the calculation doesn't show which way it moves a threshold.", "threshold_shift_of_all_cells_V": {"mean": -0.164, "standard_error": 0.07, "cells": 128, "mean_from_the_stack_with_no_layer": 0.1}, "r2SCAN": {"vacuum_step_hafnia_less_silica_eV": -1.009, "slab_gap_eV": 3.585, "highest_filled_state_shares": {"Si": 0.0, "O": 0.95, "Hf": 0.05, "Ta": 0.0, "Gd": 0.0}, "lowest_empty_state_shares": {"Si": 0.0, "O": 0.13, "Hf": 0.11, "Ta": 0.73, "Gd": 0.02}, "threshold_shift_V": 0.388, "largest_force_left_eV_per_angstrom": 0.122, "dopants": {"Gd": {"effective_coordination_number": 5.44, "oxygen_bond_angstrom": 2.282, "share_of_its_oxygens_on_Si": 0.3, "share_of_its_oxygens_on_Hf": 0.87}, "Ta": {"effective_coordination_number": 4.67, "oxygen_bond_angstrom": 1.921, "share_of_its_oxygens_on_Si": 0.12, "share_of_its_oxygens_on_Hf": 0.71}}, "Si_O_Si_bridges": 41, "oxygens_on_one_Si": 14, "O_O_bonds": 0}, "structure_from_the_learned_potentials": {"cell_angstrom": [10.5, 10.5, 30.0], "elements": "Si O O Si Si O O O O Si O O O Si O Si O Si O O O O Si O Si Si Si Si O O Si O O O Si Si Si Si O O O O Si O O O Si O O O O O O O O Si O O O O O O O O O Si O Si O Si O Si O O O Hf O O Hf O Hf Hf Hf O O Hf Hf O Hf O O O Hf O Hf O O O O O Hf Hf O O Hf O Hf O O O O O O Hf Hf O O Hf O O O O O Hf O Hf O O O Hf O Hf O O O Hf Hf O O Hf O O O O Ta Gd O Ta Gd Ta O O Gd O O O O Ta O O O O O Gd O O O O", "tags": "011110101110101011011100011100110011010010000101001111111101111000100001212211212121211222211211112122212211112111122122121122222212211212112121111111111111111111111111", "positions_angstrom": [[6.169, 8.598, 8.665], [0.157, 0.274, 11.989], [9.849, 3.099, 10.009], [9.541, 10.112, 11.071], [9.471, 9.78, 16.362], [3.147, 6.063, 6.906], [2.584, 4.834, 11.106], [7.966, 6.501, 6.162], [5.51, 8.078, 10.066], [8.071, 8.0, 12.355], [1.739, 0.69, 14.059], [3.481, 0.656, 8.326], [6.665, 4.025, 13.118], [1.668, 5.991, 7.596], [8.168, 7.33, 10.89], [1.436, 3.488, 6.297], [2.594, 9.941, 11.912], [4.125, 7.563, 15.748], [7.749, 8.847, 8.856], [1.875, 0.367, 17.143], [5.194, 0.831, 10.327], [4.012, 7.72, 12.19], [9.06, 3.06, 6.642], [9.16, 4.525, 7.287], [2.323, 1.757, 8.513], [9.547, 4.195, 11.173], [6.707, 4.508, 11.551], [1.566, 6.031, 10.607], [2.502, 4.258, 5.284], [5.231, 5.897, 5.506], [8.848, 7.901, 9.548], [8.132, 4.922, 10.968], [0.892, 1.212, 9.035], [1.892, 6.64, 9.076], [5.426, 7.37, 11.523], [1.637, 0.678, 12.448], [6.396, 6.218, 6.65], [2.549, 8.36, 12.372], [6.425, 4.864, 7.587], [9.197, 1.808, 7.676], [8.925, 7.255, 13.453], [5.918, 7.503, 7.506], [6.14, 3.351, 7.01], [2.119, 2.193, 6.961], [5.834, 2.175, 8.08], [2.93, 2.86, 9.532], [3.899, 4.96, 5.933], [6.452, 8.021, 12.663], [10.445, 3.09, 5.702], [4.702, 3.563, 6.261], [1.917, 8.347, 13.88], [4.326, 2.857, 11.77], [1.606, 7.358, 11.523], [0.116, 5.382, 10.862], [5.679, 5.763, 11.373], [5.621, 1.954, 11.346], [6.514, 3.118, 10.686], [8.957, 0.704, 10.039], [7.493, 2.953, 6.128], [4.453, 1.103, 14.884], [8.424, 9.591, 12.14], [10.038, 8.865, 10.12], [4.306, 9.005, 15.005], [9.209, 6.753, 8.494], [0.376, 6.528, 6.675], [5.028, 0.92, 8.744], [4.542, 4.245, 18.637], [9.854, 1.72, 9.158], [5.696, 10.062, 8.244], [9.309, 6.097, 7.045], [1.32, 4.409, 7.657], [2.876, 3.236, 11.118], [7.361, 10.242, 22.898], [5.384, 6.524, 20.635], [2.108, 2.507, 24.664], [5.612, 3.878, 23.189], [2.751, 7.907, 16.608], [3.051, 6.555, 19.62], [3.863, 6.462, 24.292], [2.754, 5.122, 17.018], [2.111, 3.877, 23.191], [3.968, 8.115, 20.62], [9.111, 9.128, 23.191], [2.125, 8.954, 21.006], [5.614, 5.316, 24.715], [7.323, 2.977, 20.355], [1.872, 10.147, 19.067], [7.36, 7.716, 22.707], [0.363, 6.463, 24.292], [0.358, 7.715, 22.707], [9.111, 7.758, 24.665], [7.474, 4.102, 18.718], [2.333, 9.866, 15.367], [5.613, 0.067, 24.714], [4.048, 4.923, 20.452], [7.837, 6.469, 17.465], [5.651, 3.795, 21.059], [9.202, 3.487, 20.941], [2.108, 7.757, 24.667], [5.461, 7.215, 16.617], [2.11, 9.127, 23.193], [7.363, 6.463, 24.291], [3.856, 7.715, 22.708], [4.471, 1.512, 18.029], [0.361, 1.214, 24.289], [0.361, 10.241, 22.901], [9.251, 5.298, 18.398], [0.002, 6.195, 16.899], [7.217, 2.027, 14.83], [1.038, 8.414, 18.713], [0.357, 2.465, 22.705], [0.523, 5.664, 19.394], [5.639, 9.102, 21.142], [5.114, 2.748, 14.113], [0.455, 2.27, 16.889], [9.111, 0.066, 24.715], [3.855, 2.465, 22.706], [7.258, 7.761, 20.633], [0.363, 4.992, 22.902], [2.112, 0.066, 24.715], [0.317, 9.176, 15.67], [5.609, 2.508, 24.66], [2.251, 3.968, 21.007], [1.697, 6.576, 17.939], [2.114, 5.315, 24.716], [3.862, 1.214, 24.29], [9.108, 2.508, 24.661], [3.862, 4.991, 22.901], [5.609, 7.758, 24.663], [9.112, 3.879, 23.189], [2.019, 2.827, 18.547], [7.362, 1.214, 24.288], [3.861, 10.241, 22.901], [3.428, 3.752, 13.713], [3.855, 6.276, 14.813], [5.611, 9.129, 23.19], [7.274, 8.314, 17.108], [7.357, 2.467, 22.704], [0.819, 1.032, 19.981], [0.621, 2.98, 20.229], [9.112, 5.317, 24.715], [8.914, 8.85, 21.063], [7.362, 4.994, 22.899], [6.582, 8.775, 18.937], [3.533, 3.072, 17.472], [6.212, 5.046, 17.079], [2.214, 2.952, 15.97], [5.605, 0.077, 18.637], [6.186, 10.375, 14.514], [8.392, 3.425, 14.4], [9.946, 3.143, 15.424], [8.129, 9.337, 15.434], [0.075, 7.567, 20.549], [6.765, 1.205, 19.585], [1.884, 2.163, 11.824], [3.907, 9.669, 19.156], [6.122, 10.185, 16.905], [2.669, 4.763, 15.022], [9.054, 8.986, 17.709], [9.422, 3.602, 12.695], [9.643, 0.828, 16.659], [6.03, 1.278, 12.732], [7.712, 4.721, 15.493], [0.062, 7.15, 14.749], [10.078, 3.328, 18.374], [4.818, 3.674, 15.991], [1.145, 5.373, 14.283], [8.625, 6.428, 20.003]]}, "structure_after_r2SCAN": {"cell_angstrom": [10.5, 10.5, 30.0], "elements": "Si O O Si Si O O O O Si O O O Si O Si O Si O O O O Si O Si Si Si Si O O Si O O O Si Si Si Si O O O O Si O O O Si O O O O O O O O Si O O O O O O O O O Si O Si O Si O Si O O O Hf O O Hf O Hf Hf Hf O O Hf Hf O Hf O O O Hf O Hf O O O O O Hf Hf O O Hf O Hf O O O O O O Hf Hf O O Hf O O O O O Hf O Hf O O O Hf O Hf O O O Hf Hf O O Hf O O O O Ta Gd O Ta Gd Ta O O Gd O O O O Ta O O O O O Gd O O O O", "tags": "011110101110101011011100011100110011010010000101001111111101111000100001212211212121211222211211112122212211112111122122121122222212211212112121111111111111111111111111", "positions_angstrom": [[6.169, 8.598, 8.665], [0.118, 0.258, 12.119], [9.892, 3.157, 9.924], [9.533, 10.154, 11.106], [9.978, 10.23, 16.524], [3.147, 6.063, 6.906], [2.556, 4.888, 11.099], [7.966, 6.501, 6.162], [5.551, 8.107, 10.07], [8.124, 8.038, 12.378], [1.979, 0.974, 13.912], [3.481, 0.656, 8.326], [6.773, 4.169, 13.08], [1.668, 5.991, 7.596], [8.272, 7.332, 10.928], [1.436, 3.488, 6.297], [2.556, 10.096, 11.697], [4.573, 8.037, 15.664], [7.749, 8.847, 8.856], [2.346, 1.006, 17.07], [5.217, 0.874, 10.334], [4.063, 7.894, 12.129], [9.06, 3.06, 6.642], [9.16, 4.525, 7.287], [2.323, 1.757, 8.513], [9.571, 4.275, 11.053], [6.699, 4.593, 11.504], [1.577, 6.128, 10.628], [2.502, 4.258, 5.284], [5.231, 5.897, 5.506], [8.87, 7.92, 9.549], [8.11, 4.895, 10.817], [0.892, 1.212, 9.035], [1.892, 6.64, 9.076], [5.462, 7.429, 11.533], [1.627, 0.799, 12.353], [6.396, 6.218, 6.65], [2.619, 8.556, 12.307], [6.425, 4.864, 7.587], [9.197, 1.808, 7.676], [9.054, 7.48, 13.519], [5.918, 7.503, 7.506], [6.14, 3.351, 7.01], [2.119, 2.193, 6.961], [5.834, 2.175, 8.08], [2.933, 2.904, 9.483], [3.899, 4.96, 5.933], [6.521, 7.967, 12.676], [10.445, 3.09, 5.702], [4.702, 3.563, 6.261], [2.178, 8.72, 13.859], [4.114, 2.745, 11.841], [1.658, 7.456, 11.56], [0.107, 5.499, 10.815], [5.659, 5.827, 11.353], [5.499, 2.029, 11.374], [6.275, 3.251, 10.68], [8.962, 0.773, 10.1], [7.493, 2.953, 6.128], [4.53, 1.389, 14.979], [8.347, 9.658, 12.114], [10.034, 8.933, 10.12], [4.73, 9.4, 14.801], [9.209, 6.753, 8.494], [0.376, 6.528, 6.675], [5.028, 0.92, 8.744], [4.96, 4.857, 18.607], [9.854, 1.72, 9.158], [5.696, 10.062, 8.244], [9.309, 6.097, 7.045], [1.32, 4.409, 7.657], [2.786, 3.283, 11.06], [7.825, 11.048, 22.798], [5.826, 7.241, 20.623], [2.571, 3.313, 24.564], [6.075, 4.684, 23.089], [3.253, 8.472, 16.552], [3.512, 7.237, 19.563], [4.327, 7.268, 24.191], [3.174, 5.685, 17.01], [2.575, 4.683, 23.091], [4.428, 8.818, 20.531], [9.574, 9.934, 23.091], [2.608, 9.724, 20.927], [6.078, 6.122, 24.615], [7.774, 3.632, 20.316], [2.339, 10.846, 19.01], [7.824, 8.522, 22.607], [0.827, 7.269, 24.191], [0.822, 8.521, 22.607], [9.575, 8.564, 24.564], [7.93, 4.71, 18.658], [2.854, 10.43, 15.306], [6.077, 0.872, 24.614], [4.506, 5.624, 20.399], [8.336, 6.942, 17.245], [6.141, 4.545, 20.981], [9.645, 4.231, 20.845], [2.572, 8.562, 24.566], [5.943, 7.763, 16.518], [2.574, 9.933, 23.093], [7.827, 7.269, 24.19], [4.32, 8.521, 22.608], [4.969, 2.131, 18.055], [0.825, 2.02, 24.189], [0.825, 11.047, 22.801], [9.706, 5.917, 18.386], [0.47, 6.77, 16.892], [7.391, 2.327, 14.844], [1.579, 9.097, 18.616], [0.821, 3.271, 22.605], [0.966, 6.353, 19.355], [6.084, 9.872, 21.03], [5.288, 3.023, 14.18], [0.827, 2.765, 16.914], [9.575, 0.872, 24.615], [4.318, 3.271, 22.605], [7.703, 8.446, 20.585], [0.827, 5.798, 22.802], [2.576, 0.871, 24.615], [0.806, 9.693, 15.776], [6.072, 3.314, 24.56], [2.697, 4.699, 20.94], [2.161, 7.212, 17.89], [2.578, 6.121, 24.616], [4.325, 2.02, 24.189], [9.572, 3.314, 24.56], [4.325, 5.797, 22.801], [6.073, 8.564, 24.563], [9.575, 4.685, 23.089], [2.471, 3.367, 18.612], [7.826, 2.02, 24.188], [4.324, 11.047, 22.801], [3.802, 4.241, 13.691], [4.294, 6.698, 14.819], [6.074, 9.935, 23.09], [7.723, 8.802, 17.11], [7.82, 3.273, 22.604], [1.177, 1.675, 19.915], [1.067, 3.626, 20.213], [9.576, 6.122, 24.615], [9.331, 9.592, 20.98], [7.826, 5.8, 22.799], [6.973, 9.298, 18.88], [3.936, 3.648, 17.5], [6.65, 5.541, 16.955], [2.536, 3.53, 15.999], [6.093, 0.678, 18.636], [6.575, 10.706, 14.526], [8.647, 3.662, 14.35], [10.202, 3.36, 15.375], [8.658, 9.801, 15.521], [0.508, 8.314, 20.429], [7.259, 1.845, 19.563], [1.663, 2.28, 11.666], [4.35, 10.315, 19.057], [6.581, 10.721, 16.894], [3.012, 5.256, 15.003], [9.501, 9.368, 17.82], [9.529, 3.734, 12.597], [10.085, 1.258, 16.971], [6.082, 1.485, 12.76], [8.036, 5.081, 15.3], [0.31, 7.686, 14.755], [10.562, 3.975, 18.322], [5.191, 4.058, 15.958], [1.47, 5.877, 14.308], [9.02, 7.127, 19.905]]}, "run_times": ["melt and quench of 2 cells with the learned potential PET-MAD, 64 runs (168 atoms): 2,312 to 5,656 s each on 4 vCPUs (AMD EPYC, Intel Xeon).", "r²SCAN relaxation in VASP, 128 runs (168 atoms): 1,260 to 5,704 s each on 16 vCPUs (AMD EPYC, Intel Xeon).", "HSE06 single point in VASP, 4 runs (168 atoms): 2,047 to 4,325 s each on 16 vCPUs (AMD EPYC)."]}